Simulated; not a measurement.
{"formula": "HgCl", "space_group": "I4/mmm", "property": "a U for most anions' p and metals' d shells, and the gap", "method": {"name": "ACBN0, starting from the crystal as relaxed in r²SCAN+rVV10", "program": "Octopus 16.4; Quantum ESPRESSO 7.5", "run_in": "PBEsol+U by ACBN0", "as_run": ["Octopus calculated a U, less its J, for each shell below, from its own orbitals and occupations by ACBN0, self-consistently in PBEsol, without spin or spin–orbit coupling and with no atom moved."], "by_quantity": ["band gap: PBEsol with ACBN0's U's"], "in_general": "ACBN0 gives most anions' p shells and most metals' filled or filling d shells a U, from their Hartree–Fock energy, self-consistently in PBEsol without spin–orbit coupling. Its orbitals aren't orthogonalised, which can change gaps by 1 eV. A magnet starts from its ground state's order, and its orbitals' states aren't searched. On 67 crystals, four magnetic, our tests missed measured gaps by 0.5 eV on average, and by up to 2.4. Octopus calculates the U's and the bands, and Quantum ESPRESSO checks the gap with the same U's. Our own scripts read the gaps from them."}, "notes": ["Octopus calculated a U, less its J, for each shell below, from its own orbitals and occupations by ACBN0, self-consistently in PBEsol, without spin or spin–orbit coupling and with no atom moved.", "Hubbard U: Hg 5d 10.46 and Cl 3p 4.67 eV. No other shell gets one. A state counts towards a U by its share on that shell, so the U is smaller, often by half, where the shell's band mixes with another.", "The band edges were sought on the k-mesh, and at the ground state's own edges and nearest valleys."], "values": {"band_gap_by_ACBN0_in_eV": 2.69, "mean_U_of_the_most_electronegative_anion's_p_shell_by_ACBN0_in_eV": 4.7}, "structure": {"cell": {"a": 4.411, "c": 11.014}, "sites": [["Hg", "4e", 0, 0, 0.1161], ["Cl", "4e", 0, 0, 0.3389]], "relaxed_in": "r²SCAN+rVV10", "starting_structure": "a measured one from the Crystallography Open Database"}, "notes_on_the_results": {"notes": ["Band gap: those U's give 2.69 eV (Quantum ESPRESSO, which checks it, gives 2.68 eV). It is indirect, and the least direct one is 3.26 eV. In plain PBEsol, on the same structure, the gap is 2.28 eV."]}, "run_times": {"this_calculation": ["Octopus, PBEsol ACBN0 self-consistent DFT+U ground state with a second run without U (4 atoms, 4×4×4 k-mesh, 38×38×26 real-space grid): 5.7 min on 16 vCPUs (AMD EPYC)."]}}